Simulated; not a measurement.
{"formula": "MgAl2S4", "space_group": "R-3m", "property": "self-trapping of a carrier as a small polaron", "of": {"carrier": "electron"}, "method": {"name": "r²SCAN+rVV10 supercell at one k-point, searched from several distortions in PBEsol, with the carrier's self-interaction avoided by taking its energy from an orbital of the distorted, neutral cell and its forces from a run with a twentieth of it", "program": "VASP 6.6.1, with our DFT code for the permittivities", "known_error": "In 34 cases in oxides and halides, of which only three were free holes, it agreed with measurement on whether a carrier traps itself."}, "notes": ["A starting distortion around a single atom was calculated for Al, and for no other element.", "The remaining notes are on the crystal's structure and ground state.", "The gap in r²SCAN+rVV10 is typically 20 to 30% too narrow, by our tests."], "structure": {"cell": {"a": 3.685, "c": 36.643}, "sites": [["Mg", "3a", 0, 0, 0], ["Al", "6c", 0, 0, 0.2369], ["S", "6c", 0, 0, 0.1224], ["S", "6c", 0, 0, 0.2957]], "relaxed_in": "r²SCAN+rVV10", "starting_structure": "a calculated one from the Materials Project"}, "values": {"trapping_energy_eV": 0.0}, "ground_state": {"method": "r²SCAN+rVV10", "program": "our DFT code", "energy_above_hull_meV_per_atom": 38, "magnetic_order": "none"}, "notes_on_the_results": {"notes": ["The supercell has 49 atoms, and its images lie 9.8 Å apart. In that cell, at one mean-value k-point, away from Γ, VASP relaxed two starting distortions with PBEsol, and then with r²SCAN+rVV10 the lowest that stayed localised and the likeliest that didn't. In r²SCAN+rVV10, at that k-point, the undistorted cell's lowest empty orbital is 68% on Al and 30% on S, counting only what lies within spheres about the atoms, which would miss much of it if it is s-like.", "No self-trapped electron was found. PBEsol kept the electron on and around one Al (one with 4 S neighbours), but in r²SCAN+rVV10 it spread too far to count as localised. So the trapping energy is given as 0. A large polaron, wider than the cell, isn't ruled out.", "The remaining notes are on the crystal's structure and ground state.", "The crystal lies 38 meV per atom above another structure of this formula, a measured one (COD 1536643) in space group Pnma."]}, "run_times": {"this_property": ["Our DFT code, r²SCAN single point, 2 runs (7 atoms): 4 s (100 k-points) and 5 s (256 k-points) on 4 vCPUs (AMD EPYC).", "Our DFT code, r²SCAN single point with band energies, 2 runs (7 atoms, 100 k-points): 4 s (bands at 19 k-points) and 5 s (bands at 59 k-points) on 4 vCPUs (AMD EPYC).", "Our DFT code, r²SCAN DFPT Γ-point phonons, permittivity and Born charges with their ground state (7 atoms, 121 k-points, further k-points of its own for the field's response): 15 s on 16 vCPUs (AMD EPYC).", "pydefect, finite-size charge corrections, 3 runs: 3 to 4 s each on 4 vCPUs (AMD EPYC), summing to 10 s."]}}